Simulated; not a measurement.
{"formula": "AgGeSiP3", "space_group": "Cm", "property": "point defect", "of": {"defect": "interstitial H"}, "method": {"name": "r²SCAN supercell at one k-point, searched from several starting structures in PBEsol, corrected for its size, and set against HSE06's band edges", "program": "VASP 6.6.1, with our DFT code for the band edges and the permittivity, and pydefect 0.10.1 for the correction", "known_error": "Hydrogen's levels were 0.07 eV from measured ones on average in eight semiconductors; formation energies were 0.5 eV off for Schottky and Frenkel pairs, nearly all in halides, and a like calculation of neutral oxygen vacancies was 0.8 eV off; those tests had no host whose gap r²SCAN closes."}, "notes": ["Charges from +1 to −1 were calculated, in a supercell of 54 atoms whose images lie 11.3 Å apart. There, at one mean-value k-point, away from Γ, VASP relaxed twelve defect structures with PBEsol, and then, with r²SCAN, the best at each charge that the defect held. A relaxation stops, often at its first step in the second functional, once it is predicted to gain under 4 meV more in the first or 8 meV in the second, and that gain is counted. One that runs out of steps may have up to 50 meV left. The size correction (after Kumagai and Oba) uses a static permittivity of 12.0 to 12.7 by axis, from our DFT code's perturbation theory with r²SCAN. That functional gives this crystal next to no gap, so the permittivity is a rough one, from a coarse k-mesh that avoids the points of high symmetry, and with the response to a field in HSE06.", "H₂ is taken as no richer than at 1000 K and 1 bar, and all else is at 0 K."], "caution": "Some of these results are doubtful; see the notes after them.", "values": {"host_band_gap_eV": 0.31, "stable_charges": [1, -1], "further_charges_may_be_stable": true, "transition_levels": [{"charges": "+1/-1", "above_valence_band_eV": 0.2, "below_conduction_band_eV": 0.11}], "formation_energy_with_fermi_level_at_valence_band_top_eV": {"+1": 1.25, "-1": 1.65}, "formation_energy_with_fermi_level_in_mid_gap_eV": 1.41, "growth_for_these_energies": {"favours_the_defect": "most", "chemical_potentials_from_elements_at_0_K_eV": {"H": -0.71}, "in_equilibrium_with": ["H₂ gas at 1000 K and 1 bar"]}}, "structure": {"cell": {"a": 12.743, "b": 3.753, "c": 5.608, "beta": 115.89}, "sites": [["Ag", "2a", 0, 0, 0], ["Ge", "2a", 0.3336, 0, 0.3368], ["Si", "2a", 0.6635, 0, 0.665], ["P", "2a", 0.1735, 0, 0.9139], ["P", "2a", 0.5033, 0, 0.2928], ["P", "2a", 0.8218, 0, 0.5803]], "relaxed_in": "r²SCAN", "starting_structure": "a calculated one from the Open Quantum Materials Database"}, "ground_state": {"method": "r²SCAN", "program": "our DFT code", "energy_above_hull_meV_per_atom": 22, "magnetic_order": "none"}, "notes_on_the_results": {"notes": ["Aligned by the mean electrostatic potential, HSE06's valence-band top lies 0.24 eV below r²SCAN's, and its conduction-band bottom 0.15 eV above r²SCAN's, whose bands overlap by 0.08 eV with the supercell's settings. Since its bands meet or nearly do, r²SCAN's edges needn't be the same states as HSE06's, so whatever rests on them is rough. Unless it is said below, a deep level stays put while those edges move, so its depth changes by that edge's shift.", "The level (+1/−1) takes more than one electron at once, but there the charge 0 lies 0.09 eV higher by a hydrogen-like estimate, so near that a negative U isn't shown.", "At a charge of +1, it has 1 P at 1.44 Å. At a charge of −1, it has 1 Si at 1.52 Å.", "The level (+1/−1) lies so near the conduction-band bottom that the charge −1 may not be stable. Only its likeliest places were calculated, so a lower one may have been missed. Only the nearest neighbours are listed, so longer bonds may be left out.", "The remaining notes are on the crystal's structure and ground state.", "The ground state's bands, in r²SCAN, touch or overlap only slightly, and that functional can close a real gap."]}, "run_times": {"this_property": ["Our DFT code, r²SCAN single point (6 atoms, 72 k-points): 7 s on 4 vCPUs (Intel Xeon Platinum 8375C).", "Our DFT code, HSE06 single point with band energies, 2 runs (6 atoms, 135 k-points): 49 s (bands at 5 k-points) and 71 s (bands at 4 k-points) on 16 vCPUs (AMD EPYC).", "Our DFT code, r²SCAN single point with band energies (6 atoms, 144 k-points, bands at 4 k-points): 8 s on 4 vCPUs (Intel Xeon 6975P-C).", "Our DFT code, r²SCAN DFPT permittivity and Born charges with their ground state (6 atoms, 72 k-points): 14 s on one H100 GPU.", "Our DFT code, HSE06 DFPT permittivity and Born charges with their ground state (6 atoms, 72 k-points): 8.4 min on 16 vCPUs (Intel Xeon 6975P-C).", "Our DFT code, r²SCAN DFPT Γ-point phonons with their ground state (6 atoms, 72 k-points): 19 min on 4 vCPUs (Intel Xeon Platinum 8259CL).", "pydefect, finite-size charge corrections, 12 runs: 2 to 4 s each on 4 vCPUs (AMD EPYC), summing to 31 s.", "Its runs, timed or not, include those on the perfect crystal, and any on an element, but not those behind its hull of competing phases."]}}